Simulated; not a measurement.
{"formula": "AuTeI", "space_group": "P2_1/c", "property": "the paramagnet's gap, local moments and mass enhancement, from its d electrons' repulsion", "method": {"name": "DFT+DMFT, starting from the crystal as relaxed in r²SCAN+rVV10", "program": "w2dynamics 1.1.5; Quantum ESPRESSO 7.5; TRIQS 4.0.2", "settings": {"double_counting": "following", "kelvin": 600, "anion_u": true}, "run_in": "r²SCAN+DMFT at 600 K", "by_quantity": ["band gap: r²SCAN+DMFT at 600 K, paramagnetic"], "in_general": "Dynamical mean-field theory solves open d shells' density–density repulsion by quantum Monte Carlo, without magnetic order, spin–orbit coupling or correlations between atoms. It starts from DFT, with a fixed U lowering anions' p levels. U is from linear response (±0.5 eV), and J 70% of the atom's. Gaps are mostly within 1 eV of measurement (Fe₂O₃'s is nearly doubled), γ within about threefold. Some Mott insulators stay metallic. Its bands are r²SCAN's, or PBEsol's if that loop fails, lets a d count run away or loses a high spin. In our tests, whose pseudopotentials kept their model core charges, its gaps on r²SCAN's and PBEsol's bands differed by up to about 0.8 eV, either way. On r²SCAN's bands with those pseudopotentials, over a third of the high-spin oxides of Mn, Fe and Co didn't settle, and so got no values. On PBEsol's, the fluoride MnF₂'s gap is 2 to 4 eV too narrow. Quantum ESPRESSO gives the bands and U. TRIQS gives the orbitals and lattice sums, and w2dynamics the Monte Carlo, which TRIQS repeats. Our own scripts run the loop, fit the self-energy, and derive gaps, masses and γ.", "caveats": ["A broad band may give none, though it holds many states. The gap is found from a self-energy that is continued from imaginary frequencies, so gaps that differ by under about 0.4 eV may differ only by noise.", "Hund's coupling, the double counting and the use of a U on anions were chosen here to suit measured gaps, masses and heat capacities, perhaps including this crystal's."]}, "structure": {"cell": {"a": 7.282, "b": 7.672, "c": 7.309, "beta": 105.5}, "sites": [["Au", "4e", 0.0312, 0.1372, 0.2663], ["Te", "4e", 0.1764, 0.634, 0.9862], ["I", "4e", 0.3214, 0.0899, 0.1063]], "relaxed_in": "r²SCAN+rVV10", "starting_structure": "a measured one from the Crystallography Open Database"}, "values": {"paramagnet's_state_by_DMFT_(insulator_semimetal_bad_metal_damped_metal_or_Fermi_liquid)": "insulator", "paramagnet's_gap_by_DMFT_in_eV": 1.1, "magnetic_ions'_share_of_the_states_at_the_poorer_edge_of_the_gap_by_DMFT_taken_as_0_if_there_is_no_gap_or_a_wide_band_sets_it_in_%": 0, "mass_enhancement_by_DMFT": null, "electronic_heat_capacity_coefficient_γ_by_DMFT_per_formula_unit_in_mJ/(mol_K²)": null, "paramagnet's_largest_lasting_local_moment_along_one_axis_by_DMFT_in_μB": 0.0, "largest_instantaneous_local_moment_along_one_axis_by_DMFT_in_μB": 0.5}, "notes_on_the_results": {"notes": ["DFT+DMFT of the paramagnet at 600 K, by w2dynamics and TRIQS on Quantum ESPRESSO's r²SCAN bands without spin (with a GGA's pseudopotentials, remade without their model core charges). The p levels are lowered by a fixed U, from linear response in other compounds: 3 eV on I and 2 eV on Te. The d shells have U from linear response in PBEsol and J at 70% of the free atom's: 5.6 and 0.66 eV for Au. Spin–orbit coupling is left out, though in Au it can decide the state.", "The paramagnet is an insulator, with a gap of 1.1 eV, where the bands have a gap of 1.3 eV. In their nearest 0.5 eV, the main bodies of states are 5% Au d on the filled side and 12% Au d on the empty one.", "Au's d shell holds 9.73 electrons with its share of the bonds (9.59 in the bands), and that number fluctuates by ±0.47. Electrons in each orbital (x and y lie about along the site's four shortest bonds): dx²−y² 1.78; dxy 1.99; dyz 1.99; dxz 1.99; dz² 1.98.", "Au's moment is 0.50 μB at any instant, as a root mean square along one axis, and 0.01 μB of that lasts rather than being screened. Its d states peak at about −5.8 eV from the middle of the gap. Peaks that lie over 1 eV away are rough, and may merge. A broad band may give none, though it holds many states. The gap is found from a self-energy that is continued from imaginary frequencies, so gaps that differ by under about 0.4 eV may differ only by noise."]}, "run_times": {"this_calculation": ["Quantum ESPRESSO, DFPT@PBEsol linear-response Hubbard U with its ground state (12 atoms, 1 perturbed atom, coarse k- and q-meshes): 3.1 min on 16 vCPUs (AMD EPYC)."]}}